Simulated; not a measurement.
{"formula": "Ba2PrWO6", "space_group": "C2/m", "property": "magnetic ground state among collinear orders", "method": {"name": "r²SCAN+U (U = 3 eV on W)", "program": "our DFT code", "known_error": "On oxides and halides with a U in our tests, it told rightly whether a magnet has a net moment or is an antiferromagnet in 158 of 184, missed measured ordered moments by 0.3 μB on average, and gave an order to 10 of 11 that really have none. Its competing phases and elements may have used any of our builds. Put on one zero, their energies agreed within 0.13 meV per atom in nine of ten, but about one magnetic run in fifty ended in another state."}, "notes": ["The moments are spins alone, and a site's is that within a sphere whose radius is about 0.4 of its atom's shortest bond. That holds only a third to three quarters of a 4d or 5d ion's spin.", "The values with spin–orbit coupling rest on a further run, with no atom moved and the spins started along c. All the others leave it out. That run, and the one without it on the same k-points, are VASP's in r²SCAN+U, since our DFT code can't add it with our PAW files that hold 4f electrons in the core. VASP's hold them there too.", "Pr is calculated as trivalent, with its 4f electrons held in the core, so their moment and levels are left out. Its PAW file is pslibrary's, regenerated with an added f projector that was set by agreement with VASP.", "Pr's filled 4f level can really lie above the anions' bands, and narrow the gap greatly.", "VASP's runs for spin–orbit coupling didn't start from the ground state's filling of the orbitals, and with a U they may have ended in others.", "The gap in r²SCAN+U may be too narrow, but a U on Mo or W can also open a gap in a crystal that is really a metal.", "The ground state's values with spin–orbit coupling are our DFT code's without it, plus the changes that VASP finds in r²SCAN+U, since our DFT code can't add it with our PAW files that hold 4f electrons in the core.", "The magnetic orders were compared without spin–orbit coupling, which is strong on W, and can change which is lowest.", "A U can give moments to a compound with one d electron that really has none, as it does the metal SrVO₃, and VO₂, whose ions really pair."], "caution": "Some of these results are doubtful; see the notes after them.", "values": {"magnetic_order_without_4f_moments": "antiferromagnetic", "kind_of_order_is_decided_in_this_method": true, "net_moment_without_4f_moments_μB_per_formula_unit": 0.0, "site_moments_without_4f_moments_μB": {"W": [0.42, -0.42]}, "with_spin_orbit": {"sizes_of_spin_moments_without_4f_moments_μB": {"W": 0.4}}, "without_it_on_the_same_k_points": {"sizes_of_spin_moments_without_4f_moments_μB": {"W": 0.42}}, "list_of_orders": [{"order": "the ground state's order (spins opposed in half of the W–W pairs at 6.03 Å, half at 6.09 Å, all at 6.11 Å and all at 6.15 Å)", "energy_meV_per_magnetic_atom": -19.1}, {"order": "spins opposed in half of the W–W pairs at 6.03 Å, half at 6.09 Å, all at 6.11 Å and none at 6.15 Å", "energy_meV_per_magnetic_atom": -12.3}, {"order": "spins opposed in none of the W–W pairs at 6.03 Å, all at 6.09 Å, none at 6.11 Å and all at 6.15 Å", "energy_meV_per_magnetic_atom": -8.7}, {"order": "spins opposed in all of the W–W pairs at 6.03 Å, none at 6.09 Å, none at 6.11 Å and all at 6.15 Å", "energy_meV_per_magnetic_atom": -8.5}, {"order": "parallel spins", "energy_meV_per_magnetic_atom": 0}]}, "structure": {"cell": {"a": 10.402, "b": 6.114, "c": 6.155, "beta": 125.57}, "sites": [["Ba", "4i", 0.2476, 0, 0.7387], ["Pr", "2a", 0, 0, 0], ["W", "2d", 0, 0.5, 0.5], ["O", "4i", 0.2783, 0, 0.2131], ["O", "8j", 0.036, 0.2668, 0.3072]], "relaxed_in": "r²SCAN+U (U = 3 eV on W)", "starting_structure": "a calculated one from the Alexandria database"}, "ground_state": {"method": "r²SCAN+U", "program": "our DFT code", "energy_above_hull_meV_per_atom": 26}, "notes_on_the_results": {"notes": ["By their coarse meshes of k-points, the list's energies can be several meV off.", "The lowest calculated mixture of competing phases rests on the fitted energy of W, with which that metal's compounds are usually off by 0.1 eV for each of its atoms, and seldom by over 0.3. Alloys and other metal-rich compounds of W are left out in r²SCAN+U, and one of them might lower the mixture.", "Spins are opposed in half of the W–W pairs at 6.03 Å and in half at 6.09 Å. The spins form alternating (1 1 −1) layers, 4.3 Å apart. With its spins parallel, the net moment is 1.00 μB per formula unit, which counts the spin outside the spheres too.", "This is the lowest state found from seven collinear starts. The list's distances and energies, per W, are from rougher runs with fewer k-points, on the structure relaxed from parallel spins. With the full k-points, and relaxed only where that promised a gain, this state lies 19.1 meV per W below parallel spins. Relaxing this order promised next to no gain, so its structure is the one to which the parallel start relaxed. The list leaves out further states, from +0.8 up.", "The electrons with a U may settle in several states, and this is the lowest that a search found in this cell."]}}